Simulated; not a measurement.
{"formula": "AgMg2GaS4", "space_group": "I-42m", "property": "point defect", "of": {"defect": "Sr on Ag's site"}, "method": {"name": "HSE06 supercell at one k-point, with the atoms held where r²SCAN left them after a search in PBEsol, and corrected for its size", "program": "VASP 6.6.1, with our DFT code for the band gap and the permittivities, and pydefect 0.10.1 for the correction", "known_error": "Twenty donors' levels were 0.13 eV from measured ones on average, but the eight deeper than 0.1 eV were 0.3 off and the worst 1.2."}, "notes": ["Charges from +1 to −1 were calculated, in a supercell of 48 atoms whose images lie 10.5 Å apart. There, at one mean-value k-point, away from Γ, VASP relaxed ten defect structures with PBEsol, and then, with r²SCAN, the best at each charge that the defect held. A relaxation stops, often at its first step in the second functional, once it is predicted to gain under 4 meV more in the first or 8 meV in the second, and that gain is counted. One that runs out of steps may have up to 50 meV left. The size correction (after Kumagai and Oba) uses a static permittivity of 7.3.", "Only the nearest neighbours are listed, so longer bonds may be left out.", "The remaining notes are on the crystal's structure and ground state.", "r²SCAN puts Cu's and Ag's filled d levels too high, so such a compound's gap is typically 0.6 to 1.1 eV too narrow, and can close."], "caution": "Some of these results are doubtful; see the notes after them.", "values": {"host_band_gap_eV": 3.27, "stable_charges": [1, 0], "transition_levels": [{"charges": "+1/0", "above_valence_band_eV": 3.2, "below_conduction_band_eV": 0.06, "kind": "shallow donor"}]}, "structure": {"cell": {"a": 5.737, "c": 10.749}, "sites": [["Ag", "2a", 0, 0, 0], ["Mg", "4d", 0, 0.5, 0.25], ["Ga", "2b", 0, 0, 0.5], ["S", "8i", 0.2285, 0.2285, 0.3763]], "relaxed_in": "r²SCAN", "starting_structure": "a calculated one from the Alexandria database"}, "ground_state": {"method": "r²SCAN", "program": "our DFT code", "energy_above_hull_meV_per_atom": 12, "magnetic_order": "none"}, "notes_on_the_results": {"notes": ["VASP then ran HSE06 on five of the defect's structures and on the perfect cell, with the atoms held. Those are the states that were stable in r²SCAN or might become so, and the hybrid hasn't tested any other charge. The valence-band top is the perfect cell's highest level, moved by r²SCAN's step from its k-point to the true top, and the gap of 3.3 eV is HSE06's by our DFT code.", "As the Fermi level rises through the gap, the defect's charge goes from +1 to 0. (+1/0) is shallow: no deeper state of its electron was found, and a hydrogen-like model with a calculated band mass of 0.25 free-electron masses binds it by roughly 0.064 eV. No negative state was found to be stable in the gap (though the crossing (+1/−1) lies only 0.06 eV inside the conduction band).", "Counting from the valence-band top, the study from r²SCAN's energies, in the same gap, has (+1/0) shallow, about 0.064 eV from the conduction-band bottom by a hydrogen-like model.", "At a charge of +1, it has 4 S at 2.79 Å, where Ag had 4 S at 2.57 Å.", "At a charge of −1 the extra electrons spread widely from each of the search's usual starting structures that settled in PBEsol, whose conduction band lies too low. So three distorted starting structures were relaxed again at a k-point where that band lies 0.47 eV higher. The lowest structure that kept those electrons localised was relaxed in r²SCAN at the usual k-point, and kept them there too.", "A shallow level's depth isn't the hybrid's own, since the model takes its mass and permittivity from the study in r²SCAN. HSE06 often makes so wide a gap too narrow, by a few tenths of an eV or, in the widest, by over 2 eV, so levels may lie further from one edge or both than is given, and one just inside the true gap may be missed."]}, "run_times": {"this_property": ["Our DFT code, r²SCAN single point (8 atoms, 75 k-points): 8 s on 4 vCPUs (Intel Xeon Platinum 8488C).", "Our DFT code, HSE06 single point with band energies (8 atoms, 75 k-points, bands at 1 k-point): 30 s on 16 vCPUs (AMD EPYC).", "Our DFT code, r²SCAN single point with band energies (8 atoms, 5×5×5 k-mesh, bands at 4 k-points): 5 s on 4 vCPUs (Intel Xeon 6975P-C).", "Our DFT code, r²SCAN DFPT Γ-point phonons, permittivity and Born charges with their ground state (8 atoms, 5×5×5 k-mesh, further k-points of its own for the field's response): 43 s on 4 vCPUs (AMD EPYC 9R45).", "pydefect, finite-size charge corrections, 16 runs: 2 to 5 s each on 4 vCPUs, summing to 41 s.", "Its runs, timed or not, include those on the perfect crystal, and the semilocal search for the defect's structures."]}}